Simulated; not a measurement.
{"formula": "BiAl2SbO8", "space_group": "Cmmm", "property": "elastic stiffness", "method": {"name": "r²SCAN, from the stresses under strains of about 1% with the atoms relaxed, at 0 K", "program": "dft", "known_error": "In our tests of r²SCAN on semiconductors and insulators without moments, the bulk modulus was typically 6% from the measured one (167 crystals), and the shear modulus 4%, mostly too high (57)."}, "notes": ["The constants are the independent ones, in Voigt's notation, with x along a and y in the plane of a and b.", "The first three moduli are a polycrystal's, as Hill's means of Reuss's and Voigt's bounds, and they give the sound speeds and the Debye temperature. The hydrostatic bulk modulus is a single crystal's, in the limit of zero pressure. The minimum conductivity is Cahill's estimate of what vibrations alone would carry in the same solid fully disordered, at high temperature, and isn't the crystal's.", "An elastically stable crystal can still have unstable vibrations.", "The values leave out spin–orbit coupling.", "The remaining notes are on the crystal's structure and ground state.", "The gap in r²SCAN is typically 20 to 30% too narrow, by our tests."], "structure": {"cell": {"a": 6.374, "b": 6.487, "c": 6.188}, "sites": [["Bi", "2a", 0, 0, 0], ["Al", "4l", 0, 0.5, 0.2579], ["Sb", "2d", 0, 0, 0.5], ["O", "4g", 0.321, 0, 0], ["O", "4h", 0.309, 0, 0.5], ["O", "8n", 0, 0.2065, 0.2625]], "relaxed_in": "r²SCAN", "starting_structure": "a calculated one from the Alexandria database"}, "values": {"bulk_modulus_GPa": 211, "shear_modulus_GPa": 117, "young_modulus_GPa": 297, "poisson_ratio": 0.27, "elastically_stable": true, "elastic_constants_GPa": {"C11": 541, "C12": 16.8, "C13": 88.8, "C22": 363, "C23": 183, "C33": 439, "C44": 147, "C55": 92.5, "C66": 60.0}, "density_g_per_cm3": 6.66, "hydrostatic_bulk_modulus_GPa": 208, "bulk_modulus_bounds_GPa": [208, 213], "shear_modulus_bounds_GPa": [104, 130], "universal_anisotropy_index": 1.3, "bulk_over_shear_modulus": 1.8, "young_moduli_along_x_y_z_GPa": [521, 285, 335], "linear_compressibilities_along_x_y_z_per_TPa": [1.61, 2.15, 1.05], "longitudinal_sound_speed_km_per_s": 7.42, "transverse_sound_speed_km_per_s": 4.2, "mean_sound_speed_km_per_s": 4.67, "debye_temperature_K": 631, "minimum_lattice_thermal_conductivity_W_per_m_K": 1.8}, "ground_state": {"method": "r²SCAN", "program": "dft", "energy_above_hull_meV_per_atom": 69, "magnetic_order": "none"}, "run_times": {"this_property": ["r²SCAN relaxation in a fixed cell for the elastic constants, 6 runs (12 atoms, 150 k-points): from 7 s to 13 s (both of those: 5 steps) on 16 vCPUs (AMD EPYC), summing to 59 s.", "r²SCAN relaxation in a fixed cell for the elastic constants (12 atoms, 150 k-points, 1 step): 14 s on 4 vCPUs (Intel Xeon).", "Together these used 17 vCPU-minutes."]}}